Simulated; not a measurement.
{"formula": "Ba2ScZrSe6", "space_group": "Fm-3m", "property": "Bader charges", "method": {"name": "r²SCAN+rVV10, with Bader's analysis of the density", "program": "our DFT code", "known_error": "In our tests on over 100 crystals, our DFT code's and VASP's mean charges of an element differed by 0.01 e in the median, and by about 0.3 e at most, in perchlorates, where our DFT code's match a calculation with all the electrons."}, "notes": ["A Bader charge is not an oxidation state: in a salt it's usually smaller, and in an alloy it also counts how the atoms share the space.", "Our own script averages the atoms' charges, and gives any maximum of the density on a bond between two like atoms of a non-metal or metalloid to those atoms.", "Electrons between the atoms, as in an electride, count as an atom's unless the density has a maximum there."], "values": {"mean_charges_e": {"Ba": 1.55, "Sc": 1.78, "Zr": 2.06, "Se": -1.16}, "mean_basin_volumes_Å3": {"Ba": 29.4, "Sc": 10.0, "Zr": 12.6, "Se": 33.8}}, "structure": {"cell": {"a": 10.437}, "sites": [["Ba", "8c", 0.25, 0.25, 0.25], ["Sc", "4a", 0, 0, 0], ["Zr", "4b", 0.5, 0.5, 0.5], ["Se", "24e", 0.2494, 0, 0]], "relaxed_in": "r²SCAN+rVV10", "starting_structure": "a calculated one from the Alexandria database"}, "ground_state": {"method": "r²SCAN+rVV10", "program": "our DFT code", "energy_above_hull_meV_per_atom": 112, "magnetic_order": "none"}, "run_times": {"this_property": ["Our DFT code, r²SCAN+rVV10 single point with Bader charges (10 atoms, 7×7×7 k-mesh): 22 s on 4 vCPUs (AMD EPYC)."]}}